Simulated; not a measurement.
{"formula": "LaMoN3", "space_group": "R3c", "property": "phonon spectrum", "method": {"name": "harmonic phonons by finite displacements in r²SCAN", "program": "The DFT code for the forces and phonopy 4.13 for the interpolation, with our own scripts for the force constants and sums", "known_error": "In our tests of r²SCAN on insulators without moments, the highest optical frequency at Γ, without any longitudinal shift, was typically 1.3% from the measured one (91 crystals) and the entropy at 298 K 1.2% (62), with nine in ten within about 6 and 4%, but one soft polar mode was 30% too low."}, "notes": ["The force constants are from frozen waves at 4 distinct wavevectors, on a superlattice that is at least 11 Å across.", "The LO–TO splitting is from Born charges and ε∞ found by perturbation theory with r²SCAN.", "The sums over the modes are given whether or not the crystal survives to each temperature, and leave out anharmonicity and thermal expansion.", "An instability between the calculated wavevectors could be missed, as could a weak one to a uniform strain.", "The Debye temperature is that of a Debye spectrum with the same mean frequency, and can lie far from the usual one, which rests on the sound waves.", "Wavevectors q are in the reciprocal axes of the conventional cell.", "The remaining notes are on the crystal's structure and ground state.", "The gap in r²SCAN is typically 20 to 30% too narrow, by our tests."], "caution": "Some of these results are doubtful; see the notes after them.", "values": {"has_imaginary_modes": false, "highest_frequency_cm-1": 942, "optical_frequencies_at_gamma_cm-1": [93, 93, 129, 129, 131, 147, 152, 152, 210, 210, 237, 290, 290, 296, 329, 362, 362, 388, 475, 475, 485, 621, 621, 719, 719, 771, 942], "frequencies_at_zone_boundary_cm-1": {"q = (0, 1/2, 1)": [72, 83, 84, 99, 102, 120, 159, 165, 173, 202, 213, 220, 245, 308, 336, 347, 351, 354, 379, 391, 408, 429, 495, 515, 607, 647, 699, 741, 874, 910], "q = (1/2, 0, 1/2)": [76, 76, 90, 90, 105, 105, 152, 152, 173, 173, 216, 216, 254, 254, 307, 307, 333, 333, 400, 400, 442, 442, 492, 492, 672, 672, 736, 736, 886, 886], "q = (0, 0, 3/2)": [82, 82, 82, 82, 119, 119, 162, 162, 162, 162, 228, 228, 248, 248, 248, 248, 294, 294, 436, 436, 436, 436, 505, 505, 670, 670, 670, 670, 891, 891]}, "dispersion_cm-1": {"(ζ, 0, 0)": {"ζ = 0": [0, 0, 0, 93, 103, 129, 129, 131, 147, 152, 172, 210, 210, 237, 290, 296, 329, 348, 362, 388, 469, 475, 485, 486, 621, 712, 719, 771, 812, 942], "ζ = 3/4*": [32, 83, 87, 109, 117, 123, 160, 166, 170, 190, 199, 210, 241, 254, 283, 294, 333, 353, 385, 393, 445, 447, 494, 507, 658, 673, 675, 721, 869, 909], "ζ = 3/2": [72, 83, 84, 99, 102, 120, 159, 165, 173, 202, 213, 220, 245, 308, 336, 347, 351, 354, 379, 391, 408, 429, 495, 515, 607, 647, 699, 741, 874, 910]}, "(ζ, ζ, 0)": {"ζ = 0": [0, 0, 0, 93, 103, 129, 129, 131, 147, 152, 172, 210, 210, 237, 290, 296, 329, 348, 362, 388, 469, 475, 485, 486, 621, 712, 719, 771, 812, 942], "ζ = 1/3*": [78, 82, 88, 98, 104, 111, 151, 177, 187, 197, 207, 214, 265, 270, 323, 334, 344, 351, 393, 400, 416, 432, 494, 496, 638, 664, 714, 740, 887, 893], "ζ = 1/2": [72, 83, 84, 99, 102, 120, 159, 165, 173, 202, 213, 220, 245, 308, 336, 347, 351, 354, 379, 391, 408, 429, 495, 515, 607, 647, 699, 741, 874, 910]}, "(0, 0, ζ)": {"ζ = 0": [0, 0, 0, 93, 93, 129, 129, 131, 152, 152, 177, 210, 210, 237, 290, 290, 296, 329, 362, 362, 475, 475, 485, 497, 621, 621, 719, 719, 824, 942], "ζ = 3/4*": [36, 36, 100, 110, 110, 123, 145, 145, 160, 160, 178, 210, 210, 257, 277, 279, 279, 321, 390, 390, 466, 466, 495, 502, 635, 635, 705, 705, 845, 929], "ζ = 3/2": [82, 82, 82, 82, 119, 119, 162, 162, 162, 162, 228, 228, 248, 248, 248, 248, 294, 294, 436, 436, 436, 436, 505, 505, 670, 670, 670, 670, 891, 891]}}, "density_of_states": {"bin_width_cm-1": 50, "percent_of_modes": [1, 11, 10, 13, 8, 5, 10, 6, 7, 6, 2, 0, 3, 4, 6, 0, 0, 4, 2]}, "mean_frequency_cm-1": 354, "mean_frequency_by_element_cm-1": {"La": 115, "Mo": 250, "N": 469}, "debye_temperature_of_the_mean_frequency_K": 680, "widest_gap_cm-1": 91, "branch_groups": [{"branches": 24, "range_cm-1": [0, 516], "kinetic_energy_percent": {"N": 52, "La": 25, "Mo": 23}}, {"branches": 4, "range_cm-1": [607, 771], "kinetic_energy_percent": {"N": 91}}, {"branches": 2, "range_cm-1": [812, 942], "kinetic_energy_percent": {"N": 96}}], "zero_point_energy_meV_per_atom": 65.9, "vibrational_free_energy_meV_per_atom": {"50 K": 66, "100 K": 64, "200 K": 53, "298 K": 34, "600 K": -58, "1000 K": -236}, "vibrational_entropy_J_per_K_mol_atoms": {"50 K": 1.8, "100 K": 6.1, "200 K": 14.5, "298 K": 21.4, "600 K": 36.4, "1000 K": 48.5}, "isochoric_heat_capacity_J_per_K_mol_atoms": {"50 K": 3.8, "100 K": 8.9, "200 K": 15.5, "298 K": 19.1, "600 K": 23.0, "1000 K": 24.2}, "isochoric_specific_heat_at_298_K_J_per_g_K": 0.345, "mean_on_site_force_constant_N_per_m": {"La": 136, "Mo": 502, "N": 222}, "rms_displacement_along_one_axis_at_298_K_Å": null, "rms_displacement_along_one_axis_at_0_K_Å": null, "rms_displacement_by_axis_at_298_K_Å": null}, "structure": {"cell": {"a": 5.694, "c": 14.031}, "sites": [["La", "6a", 0, 0, 0], ["Mo", "6a", 0, 0, 0.247], ["N", "18b", 0.1147, 0.335, 0.3561]], "relaxed_in": "r²SCAN", "starting_structure": "a calculated one from the Materials Project"}, "ground_state": {"method": "r²SCAN", "program": "dft", "energy_above_hull_meV_per_atom": 0, "magnetic_order": "none"}, "notes_on_the_results": {"notes": ["No mode is imaginary at the wavevectors that were calculated. Between them the interpolation dips to 25i cm⁻¹ in a few modes, which is probably its own error. Calculated directly at q = (1/6, 0, 2/3), where it gave 23i, the lowest mode is 37 cm⁻¹.", "The optical frequencies at Γ are without the shift of the longitudinal modes, which takes none above the highest.", "The zone's boundary is listed only where a wave doubles the cell. The softest mode there has 64% of its kinetic energy on La and 32% on N. N moves furthest.", "The displacements are unsettled and may be far off, and the sums at 50 to 200 K are less sure than the rest, since they rest on the longest waves, which the interpolation makes too soft.", "The dispersion's lines are in the reciprocal axes of the conventional cell, and run from Γ up to the wave that doubles the primitive cell. A point with * is interpolated, which is least sure for the lowest branches, and can make a real mode imaginary. At ζ = 0 the longitudinal modes have their shift for that direction. Here the interpolation may well make the lowest modes too soft."]}, "run_times": {"this_property": ["r²SCAN single point, 12 runs (10 atoms): from 14 s (6×6×6 k-mesh) to 34 s (192 k-points) on 4 vCPUs (AMD EPYC), summing to 5.7 min.", "r²SCAN single point, 50 runs: from 16 s (20 atoms, 108 k-points) to 69 s (60 atoms, 32 k-points) on 16 vCPUs (AMD EPYC), summing to 26 min.", "r²SCAN DFPT permittivity and Born charges with their ground state (10 atoms, 5×5×5 k-mesh, further k-points of its own for the field's response): 19 s on 16 vCPUs (AMD EPYC).", "phonopy, phonon spectrum and thermal properties from given force constants (10 atoms): 3 s on 4 vCPUs (AMD EPYC).", "phonopy, phonon density of states from given force constants (10 atoms): 3 s on 4 vCPUs (AMD EPYC).", "phonopy, phonon dispersion from given force constants (10 atoms): 1 s on 4 vCPUs (AMD EPYC).", "Together these used 7.4 vCPU-hours."]}}